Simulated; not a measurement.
{"formula": "Fe2MnGa", "space_group": "I4mm", "property": "relaxed structure and ground state", "method": {"name": "PBE0", "program": "dft", "in_general": "The crystal is relaxed with density functional theory in a plane-wave PAW code, using PBE0, a hybrid functional with a quarter of exact exchange, with spin. DFT starts from a learned potential's guess (PET-MAD or PET-OMat) where that lies near the starting structure, and from the starting structure too where the guess goes far. A few collinear magnetic orders are tried wherever a moment survives, and the relaxation keeps the starting symmetry unless such an order lowers it. All this is at 0 K, for perfectly ordered crystals, without zero-point energy, spin–orbit coupling, a Hubbard U or long-range dispersion forces. Here r²SCAN relaxes each crystal first and searches its magnetic orders. PBE0 then relaxes it again on a coarser k-mesh, and its energy is corrected to the usual mesh by the change that r²SCAN shows between the two. In HSE06, where we tested it, that leaves an error of about 2 meV per atom in an insulator, and up to 20 in a metal. Where both functionals give a crystal no moments and a gap of over 0.15 eV, and r²SCAN shows that the coarser mesh displaces its structure, that is corrected in the same way.", "caveats": ["In a magnetic alloy or element, PBE0 has several states of the d orbitals, and one of lower symmetry may lie below this one. In our tests in HSE06 one did in four of eight such metals, by 0.04 to 0.21 eV per atom. Opposed spins can themselves lower the symmetry and reach such a state, so the difference between the two orders may be off by as much."]}, "notes": ["In a magnetic alloy or element, PBE0 has several states of the d orbitals, and one of lower symmetry may lie below this one. In our tests in HSE06 one did in four of eight such metals, by 0.04 to 0.21 eV per atom. Opposed spins can themselves lower the symmetry and reach such a state, so the difference between the two orders may be off by as much.", "PBE0 began from r²SCAN's result, and ran on a coarser k-mesh. Its energy is corrected to the usual mesh by the change that r²SCAN shows between the two, which in a metal leaves it uncertain by 5 to 20 meV per atom."], "values": {"volume_Å3_per_atom": 13.92, "density_g_per_cm3": 7.05, "formation_energy_eV_per_atom": -0.046, "band_gap_eV": 0.0, "magnetic_order": "antiferromagnetic", "net_spin_moment_μB_per_formula_unit": 0.0, "largest_atomic_spin_moment_μB": 4.05}, "structure": {"cell": {"a": 3.692, "c": 8.172}, "sites": [["Fe", "4b", 0, 0.5, 0], ["Mn", "2a", 0, 0, 0.2491], ["Ga", "2a", 0, 0, 0.7597]], "relaxed_in": "PBE0", "starting_structure": "a calculated one from the Materials Project", "before_relaxation": {"space_group": "Fm-3m", "cell": {"a": 5.693}, "sites": [["Fe", "8c", 0.25, 0.25, 0.25], ["Mn", "4a", 0, 0, 0], ["Ga", "4b", 0.5, 0.5, 0.5]]}}, "notes_on_the_results": {"notes": ["Relaxed Fe₂MnGa: space group I4mm, 4 atoms in the primitive cell, 13.92 Å³ per atom, 7.05 g/cm³", "The crystal began in space group Fm-3m with 4 atoms in the primitive cell, and lost some of that symmetry.", "Neighbours: Fe has 4 Fe at 2.61 Å, 4 Ga (2 at 2.70 and 2 at 2.81 Å) and 4 Mn (2 at 2.75 and 2 at 2.76 Å) [cuboctahedron]. Mn has 4 Ga at 2.61 Å and 8 Fe (4 at 2.75 and 4 at 2.76 Å) [cuboctahedron]. Ga has 4 Mn at 2.61 Å and 8 Fe (4 at 2.70 and 4 at 2.81 Å) [cuboctahedron]. The shortest Mn–Mn distance is 3.69 Å and Ga–Ga 3.69 Å.", "Formation energy: −0.046 eV per atom, from ferromagnetic bcc Fe (space group Im-3m), antiferromagnetic δ-Mn (space group Im-3m, not its usual form) and α-Ga (space group Cmce).", "Magnetism: antiferromagnetic, with no net moment. Spins are parallel out to 2.61 Å, and opposed in half of the Fe–Mn pairs at 2.75 Å and in none of the Fe–Fe pairs at 3.69 Å. The spins form (001) layers 2.1 Å apart, two up and two down. The moments within atomic spheres, whose radii are about 0.4 of each atom's shortest bond and so grow with it, are Fe ±3.12, Mn ±4.05, Ga ±0.08 μB. r²SCAN searched the magnetic orders from 25 collinear starts, and its best with opposed spins was then relaxed in PBE0, as were parallel spins. In PBE0 it lies 284 meV per Fe or Mn atom below them, give or take 27 on these k-meshes. In r²SCAN itself, the best order with opposed spins lies 153 meV per Fe or Mn atom below parallel spins.", "r²SCAN had relaxed the crystal to 12.75 Å³ per atom.", "Band gap (PBE0): none, so it is a metal."]}, "run_times": {"this_calculation": ["The learned potential PET-OMat, first guess at the structure, which DFT may not use (4 atoms): 9 s on 4 vCPUs (AMD EPYC).", "r²SCAN single point, 31 runs: from 4 s (4 atoms, 9×9×9 k-mesh, spin-polarised, light settings) to 27 s (8 atoms, 768 k-points, spin-polarised) on 4 vCPUs (AMD EPYC), summing to 4.4 min.", "r²SCAN relaxation, 2 runs (4 atoms, 9×9×9 k-mesh, spin-polarised): 7 s (5 steps) and 14 s (7 steps) on 4 vCPUs (AMD EPYC).", "r²SCAN relaxation, 5 runs (spin-polarised): from 5 s (8 atoms, 384 k-points, 3 steps) to 15 s (8 atoms, 392 k-points, 15 steps) on 16 vCPUs (AMD EPYC), summing to 53 s.", "r²SCAN single point, 4 runs (8 atoms, spin-polarised, light settings): from 9 s to 46 s (both of those: 256 k-points) on 4 vCPUs (AMD EPYC), summing to 82 s.", "PBE0 single point, 4 runs (spin-polarised): from 70 s (4 atoms, 432 k-points) to 16 min (8 atoms, 216 k-points) on 16 vCPUs, summing to 25 min.", "PBE0 relaxation, 2 runs (spin-polarised, 7 steps): 11 min (4 atoms, 432 k-points) and 16 min (8 atoms, 216 k-points) on 16 vCPUs.", "Together these used 14 vCPU-hours."]}}